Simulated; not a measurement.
{"formula": "Tl3UGe2Se6", "space_group": "C2/m", "property": "magnetic ordering temperature, exchange couplings and magnons", "method": {"name": "r²SCAN+rVV10 fit to collinear orders' energies, with a classical Monte Carlo", "program": "The DFT code and UppASD 6.0.2", "known_error": "Our tests had too few crystals with such spins to give its error."}, "notes": ["The couplings are from the energies of collinear orders, with the relaxed crystal held. 10 runs were made, in cells of up to 24 atoms. The k-meshes have 16 to 20 points.", "The Curie–Weiss temperature is much rougher than an ordering temperature, and can have the wrong sign where couplings compete.", "With the same couplings, quantum spins S would have mean-field and Curie–Weiss temperatures (S + 1)/S times as large as these classical ones.", "The remaining notes are on the crystal's structure and ground state.", "A partly filled 5f shell has several states in r²SCAN, and a calculation can end in one that is up to 0.1 eV per atom above the lowest, with another gap and another ranking of the magnetic orders.", "The ground state's moments on uranium are the spins alone, without the orbital moments that spin–orbit coupling brings. The real moments on uranium, and their order, may be quite different, or they may vanish.", "r²SCAN puts the filled 5f levels of uranium too high and the empty ones too low, so the real gap may be much wider than r²SCAN's.", "r²SCAN+rVV10 can choose the wrong magnetic order, or give one to a crystal that really has none."], "caution": "Some of these results are doubtful; see the notes after them.", "structure": {"cell": {"a": 7.117, "b": 12.301, "c": 7.85, "beta": 107.43}, "sites": [["Tl", "2a", 0, 0, 0], ["Tl", "4g", 0, 0.3309, 0], ["U", "2d", 0, 0.5, 0.5], ["Ge", "4h", 0, 0.1675, 0.5], ["Se", "4i", 0.2429, 0, 0.7033], ["Se", "8j", 0.2284, 0.3367, 0.6981]], "relaxed_in": "r²SCAN+rVV10", "starting_structure": "a calculated one from the Alexandria database"}, "values": {"neel_temperature_K": null}, "ground_state": {"method": "r²SCAN+rVV10", "program": "dft", "energy_above_hull_meV_per_atom": 29, "magnetic_order": "antiferromagnetic"}, "notes_on_the_results": {"notes": ["The fit is too poor for any of the figures below to be given as a value. Such a misfit comes from couplings of more than two spins, from orbitals that are filled differently in different orders, or from longer couplings than could be fitted.", "They are fitted to E = −Σ J e·e over pairs of unit vectors, so a positive J favours parallel spins. There are 4 couplings, out to 8.9 Å, which take in those of longer bonds. Of the couplings, 3 are too small to tell from none, and taken as none. The fit misses the energies by 1.5 meV per spin, where those energies span 6.5 meV per spin. The spins are U 1.0 μB, as their shares of the net moment when all are parallel. Spin–orbit coupling is left out, and the functional describes the f moments of U badly, so what follows may be far from the truth.", "The chief couplings in meV, each with the first atom's number of such neighbours and how their spins lie: U–U −2.39 (2 at 8.88 Å, opposed).", "All of one atom's couplings add up to: U +4.78 meV. In such a sum each counts as positive where it favours this order. In the model, parallel spins lie 4.8 meV per spin above this order, with the structure held.", "In the model this order is stable against every small turn, so no spiral, canting or other order lies lower.", "In a classical Monte Carlo (UppASD) it orders at 0.64 K, against 19 K in mean field. Its couplings of over a twentieth of the strongest join the spins only into chains. The Monte Carlo's figure then rests on what little holds the order together, and on the shape of the sample that was simulated, so it isn't given as a value. Whether and where the real crystal orders would also depend on quantum fluctuations and on the anisotropy, which is left out. The Curie–Weiss temperature is −19 K for these classical spins.", "Magnons, by UppASD's linear spin-wave theory without anisotropy: their band is 9.6 meV wide, and long waves travel at 13 km/s in the fastest direction. The long waves' speed in the slowest direction couldn't be settled. But the long waves depend too much on distant couplings for that to be given as a value."]}, "run_times": {"this_property": ["r²SCAN+rVV10 single point, 10 runs (24 atoms, spin-polarised): from 9 s to 48 s (both of those: 18 k-points) on 16 vCPUs, summing to 4.4 min.", "UppASD, classical Heisenberg Monte Carlo temperature scan with the model's ground state and spin waves (2 spins and 2 couplings per cell, supercells of some thousands of spins): 24 s on 16 vCPUs (AMD EPYC).", "Together these used 77 vCPU-minutes."]}}